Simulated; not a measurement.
{"series": "Adatoms on two layers of pseudomorphic Cu on Mo(110)", "what_changes": "the adatom", "about": "These values are gathered from the members' own records, and the series may have further members that aren't given here. A pair of members is compared in the methods that have both. The methods disagree on it if two put it in opposite orders, each by more than any stated margin, and it's otherwise too close to tell if one is within that margin. Signs are counted likewise. A percentage is null where the mean size is within the margin. Agreement between methods doesn't show that they're right.", "quantities": [{"quantity": "adsorption energy, in eV", "methods_and_checks": ["Plane-wave PAW in the DFT code. Sites and paths were searched on a learned potential that was corrected to each member's first method, and were converged in every semilocal one, while any hybrid's values are single points. An adsorption energy is from the clean slab and the free atom, and is negative where the atom binds. Against 26 measured adsorption energies of metal atoms, nearly all on metals, r²SCAN+rVV10's median error is 26% (0.53 eV; always guessing the measured median gives 15%), and it binds too strongly in 21. That misses our mark of 10%."], "members": [{"member": "Cu", "note": "Its own record lists a doubt.", "r²SCAN+rVV10": -3.859, "PBEsol": -3.753, "RPBE": -2.486}, {"member": "Ru", "note": "Its own record lists a doubt, and the adatom is only metastable on the surface.", "RPBE": -3.689}]}]}